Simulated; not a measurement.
{"formula": "Ag2Zn(CO3)2", "space_group": "R-3", "property": "large polarons", "method": {"name": "r²SCAN, by Fröhlich's model and Feynman's solution of it, from the band masses, the Born charges and the vibrations at Γ", "program": "dft", "known_error": "In our tests on six simple semiconductors and halides, the electrons' coupling lay within 20% of the value that follows from measurements in five (listed by Devreese, arXiv:cond-mat/0004497) and was half of it in CuCl (whose measured phonon we took from memory), and holes, edges of d or f bands and compounds of Pb, Bi or Po weren't tested."}, "notes": ["Masses are in electron masses, at the polar phonons' energy from each band edge, and α is the Fröhlich coupling. The model leaves out short-range forces, which can trap a carrier whatever its α.", "Here k is in the reciprocal vectors of the cell that is given.", "The remaining notes are on the crystal's structure and ground state.", "r²SCAN puts Cu's and Ag's filled d levels too high, so such a compound's gap is typically 0.8 to 1.5 eV too narrow, and can close."], "structure": {"cell": {"a": 4.954, "c": 17.21}, "sites": [["Ag", "6c", 0, 0, 0.1937], ["Zn", "3a", 0, 0, 0], ["C", "6c", 0, 0, 0.4036], ["O", "18f", 0.0585, 0.2842, 0.5949]], "relaxed_in": "r²SCAN", "starting_structure": "a calculated one, made by putting other elements into a structure from the Materials Project or the Crystallography Open Database and relaxing it with the learned potential PET-OMat"}, "values": {"electron_frohlich_coupling": 2.94, "electron_polaron_binding_meV": 131, "electron_polaron_mass_m_e": 1.2, "hole_frohlich_coupling": 7.24, "hole_polaron_binding_meV": null, "hole_polaron_mass_m_e": null, "mean_longitudinal_polar_phonon_meV": 44}, "ground_state": {"method": "r²SCAN", "program": "dft", "energy_above_hull_meV_per_atom": 35, "magnetic_order": "none"}, "notes_on_the_results": {"notes": ["ε∞ is 3.62 and ε₀ is 11.0, and 1/ε∞ − 1/ε₀, as a mean over directions, is 0.187. The longitudinal polar modes that screen most lie between 18 and 185 meV. One mean stands for them only roughly.", "Electrons, at Γ: the conductivity mass is 0.62, and α uses ⟨√m⟩² = 0.65. Summed over the polar modes, α is 2.94, and with a mean phonon of 43 meV the length √(ħ/2mω) is 11.7 Å. The polaron is bound by 131 meV, and its mass is 1.2.", "Holes, at the zone-boundary point k = (0, 0.5, 1): the conductivity mass is 4.5, and α uses ⟨√m⟩² = 4.0. Summed over the polar modes, α is 7.24, and with a mean phonon of 43 meV the length √(ħ/2mω) is 4.7 Å. The polaron is bound by 364 meV, and its mass is 110. With the band's anisotropy, the coupling adds to the polaron's mass, to first order, as α = 8.62 would in a round band. By direction and band, the masses run from about 1.7 to 13 or more, so one mass stands for them only roughly. The polaron's binding and mass count as no value, since so strongly coupled a carrier may well trap itself and hop, which a large polaron's model doesn't describe.", "Each band within 0.12 eV of an edge is calculated out to 0.4 Å⁻¹ from it, and interpolated smoothly between the calculated directions. The conductivity mass is from the carriers' mean squared speed in those bands, by Boltzmann's weights. Their kT is set to two fifths of the phonons' energy, so that a parabolic band's current would be carried at that energy.", "For the coupling and the range of masses, a band is taken as a parabola in each direction, which understates α and the polaron's mass where it flattens further out. Where it doesn't reach the phonons' energy, the parabola is fitted where it comes nearest to that, and is rough. In the coupling, a split-off band counts by its Boltzmann factor at 300 K, or is left out if it's over 0.04 eV away and flat in some direction. A polaron's mass is the conductivity mass times the factor that Feynman's whole solution gives for the ellipsoid that best fits its band."]}, "run_times": {"this_property": ["r²SCAN DFPT Γ-point phonons, permittivity and Born charges with their ground state (11 atoms, 196 k-points, further k-points of its own for the field's response): 1.7 min on 4 vCPUs (Intel Xeon 6975P-C).", "r²SCAN single point with band energies (11 atoms, 81 k-points, bands at 77 k-points): 9 s on 4 vCPUs (Intel Xeon).", "r²SCAN single point with band energies (11 atoms, 81 k-points, bands at 189 k-points): 5 s on 16 vCPUs (AMD EPYC).", "Together these used 8.7 vCPU-minutes."]}}